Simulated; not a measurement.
{"formula": "Bi(CO3)F", "space_group": "P-62m", "property": "electric field gradients and quadrupole couplings", "method": {"name": "r²SCAN", "program": "dft", "known_error": "In our tests on 74 crystals, 83 quadrupole couplings of various elements lay typically 10% from the measured ones, and within 25% four times in five, though small ones can be far off."}, "notes": ["The gradients are for atoms at rest. Vzz is the tensor's principal value of largest size. A coupling is the size of eQVzz/h, for the isotope's tabulated quadrupole moment Q (Stone, IAEA, INDC(NDS)-0833, 2021, and for Bi arXiv:2503.19488). A site's number counts its element's sites in the structure's order. The gradients are calculated with harder PAW data than usual, which can change the gradients at elements other than Bi by about a tenth.", "Spin–orbit coupling is left out, which can move the gradients at and beside Bi. In our tests it moved some heavy elements' by next to nothing, and Bi's in Bi₂Se₃ by over half.", "The remaining notes are on the crystal's structure and ground state.", "With spin–orbit coupling a gap in r²SCAN is usually too narrow, so it needn't be nearer the real one than the gap without."], "values": {"sites": {"Bi": {"Vzz_1e21_V_per_m2": -11.1, "asymmetry": 0.34, "Vzz_axis": "along c", "isotope": "209Bi", "quadrupole_coupling_size_MHz": 113, "highest_NQR_line_MHz": 18.7}, "C": {"Vzz_1e21_V_per_m2": 4.1, "asymmetry": 0.12}, "O1": {"Vzz_1e21_V_per_m2": 9.83, "asymmetry": 0.34, "isotope": "17O", "quadrupole_coupling_size_MHz": 6.08, "highest_NQR_line_MHz": 1.79}, "O2": {"Vzz_1e21_V_per_m2": -13.2, "asymmetry": 0.77, "isotope": "17O", "quadrupole_coupling_size_MHz": 8.19, "highest_NQR_line_MHz": 2.25}, "F1": {"Vzz_1e21_V_per_m2": -8.59, "asymmetry": 0.0}, "F2": {"Vzz_1e21_V_per_m2": -6.04, "asymmetry": 0.0}}}, "structure": {"cell": {"a": 7.118, "c": 4.836}, "sites": [["Bi", "3f", 0.3235, 0, 0], ["C", "3g", 0.6077, 0, 0.5], ["O", "3g", 0.4258, 0, 0.5], ["O", "6i", 0.6931, 0, 0.2677], ["F", "1a", 0, 0, 0], ["F", "2c", "1/3", "2/3", 0]], "relaxed_in": "r²SCAN", "starting_structure": "a guess, made by putting other elements into another crystal's structure, and relaxing or resizing it with learned potentials"}, "ground_state": {"method": "r²SCAN", "program": "dft", "energy_above_hull_meV_per_atom": 13, "magnetic_order": "none"}, "notes_on_the_results": {"notes": ["By Löwdin's projections, Bi's p orbital along the axis of Vzz holds 0.47 electrons, and the two across it 0.42 each on average. These counts move charge from anions to cations, so they compare only between sites with like neighbours, and to about 0.03 electron. In our tests an imbalance of under 0.2 electron followed the gradient poorly.", "The remaining notes are on the crystal's structure and ground state.", "Without spin–orbit coupling, a wide gap in r²SCAN of an oxide of Bi is typically within about 10% of the measured edge of absorption."]}, "run_times": {"this_property": ["r²SCAN single point with electric field gradients (18 atoms, 216 k-points, 800 eV cutoff): 50 s on 4 vCPUs (AMD EPYC).", "r²SCAN single point (18 atoms, 216 k-points): 26 s on 4 vCPUs (AMD EPYC).", "Together these used 5.1 vCPU-minutes."]}}